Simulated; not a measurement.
{"step": "Si(CH3)2* → SiCH3* + CH3*", "face": "Ru(0001)", "about": "Part of a network of reactions for the thermal atomic layer deposition of Ru on itself. The slab was cut from the crystal at rev-vdW-DF2's lattice (a = 2.711, c = 4.276 Å), and is 6.4 Å thick, with its lowest 50% of atoms held. In rev-vdW-DF2's tests of this slab with Cl, CO and an adatom, a finer k-mesh than the energies' moved an energy of adsorption by up to 0.01 eV (0.5%), a wider cell (where the site was the same) by 0.01 eV (0.6%), and more held layers by 0.07 eV (3.3%), where the percentages are of those energies' mean size.", "method": "Plane-wave PAW DFT in our DFT code. rev-vdW-DF2 made the structures and vibrations, from starts that learned potentials proposed, and r²SCAN+rVV10, optB88-vdW and RPBE are single points on those structures. optB88-vdW is close kin to rev-vdW-DF2, so their agreement shows little, and RPBE has no dispersion, so it binds large fragments too weakly. A star marks what is adsorbed. Each fragment is alone in its cell on a clean face, where a film that grows is crowded and rough. Energies are electronic, with no zero-point energy unless they say so. The slab is Ru64, with its lowest 32 atoms held, in a cell of 1.02 nm² by 22.5 Å, with a dipole correction. Its k-mesh is 2×2 shifted for structures and 3×3 shifted for energies, which are extrapolated from a Gaussian smearing of 0.2 eV. Each energy had a search for lower electronic states. rev-vdW-DF2's also tested for a magnet, and the other methods have spin only where it found one. Wavenumbers are with the slab held still, so by the reduced mass the stretch of a bond to one of its atoms is too low, by up to about half where that atom is much the lighter. Reactants and products are each at their lowest found, and apart, from runs that aren't among those timed here. Atoms count as bonded within 1.22 times the sum of their covalent radii plus 0.1 Å, and hollows of different stacking aren't told apart.", "search": "The learned potential PET-MAD began 18 scans and 40 guesses with the bonds half made, and refined the lowest, which it also tried at 24 other places. Another learned potential climbed from 32 copies of the lowest tops. DFT tried 2 of the lowest paths, and a lower one may exist. Moves between sites and conformers are taken to be faster than the step. One calculator jumped between all these structures, which is the likely cause of any warning on its trajectory's energy.", "known_errors": ["Against 15 barriers of small molecules on Ru, Rh, Ir and NiAl, derived from measurements (three are those of functionals that match molecular beams, one of them RPBE), the mean absolute error was 0.41 eV (46% of the mean size) in rev-vdW-DF2, 0.50 (55%) in r²SCAN+rVV10, 0.35 (39%) in optB88-vdW and 0.16 (18%) in RPBE. On average rev-vdW-DF2 put the 7 from the gas 0.56 eV (77%) too low, the 5 splittings on the surface 0.29 eV (31%) too low and the 3 recombinations 0.28 eV (22%) too high. In rev-vdW-DF2, 29 differences between them of over 0.2 eV (0.87 on average) were 58% off, and 86% had the right sign. So rev-vdW-DF2 missed our pass mark (0.2 eV and 25%, with differences under 50% off and 85% right in sign). RPBE met it. Trends between faces are barely tested. No measured case had a halogen, a precursor or a large ligand, or was on Mo or a silicide.", "A random 162 steps were searched again on PET-MAD alone, about three times as hard and from another seed. In rev-vdW-DF2 its top was over 0.1 eV lower (about 14% of a typical barrier) in 24, and that much higher in 11. Only 10 of the lower ones were converged saddles that lead to the products, and those were at most 0.5 eV lower.", "As a test of the program alone, VASP made r²SCAN+rVV10 single points on the same structures for 1099 steps of smaller fragments without spin. Its barriers differed from our DFT code's by a mean 0.004 eV (0.6% of their mean size), and by at most 0.03."], "outcome": "The top is a saddle that was converged on DFT's forces, with a negative curvature along its mode. DFT relaxations from its two sides gave the structures before and after it. Those could stop at 0.05 eV/Å, so either may be a shelf and no true minimum.", "top_above_the_reactants_eV": {"rev-vdW-DF2": 0.18, "r²SCAN+rVV10": 0.17, "optB88-vdW": 0.21, "RPBE": 0.23, "range": "0.06 eV, 30% of their mean size (0.04 eV without RPBE)"}, "reaction_energy_eV": {"rev-vdW-DF2": -0.56, "r²SCAN+rVV10": -0.61, "optB88-vdW": -0.45, "RPBE": -0.41, "range": "0.20 eV, 39% of their mean size (0.16 eV without RPBE)", "signs": "agree"}, "rates": {"about": "By transition-state theory, at kT/h over the highest in free energy of the top and the two sides, with no tunnelling, diffusion or count of equivalent paths. Where two fragments meet, a constant is per site, and is to be multiplied by both coverages. The adsorbate's atoms vibrate harmonically on a rigid slab, with imaginary modes and those under 50 cm⁻¹ raised to that, which understates the entropy of what is loosely bound.", "°C": [200, 300, 400], "forward": {"rev-vdW-DF2_zero_point_change_to_the_top_eV": -0.01, "rev-vdW-DF2_prefactor_over_the_top_at_300_°C_per_s": "4.1e+12", "log10_rate_constant_per_s": {"rev-vdW-DF2": [10.8, 11.2, 11.4], "r²SCAN+rVV10": [10.9, 11.2, 11.4], "optB88-vdW": [10.5, 10.9, 11.2], "RPBE": [10.2, 10.7, 11.0], "range": [0.7, 0.5, 0.4], "range_without_RPBE": [0.4, 0.3, 0.2]}}, "backward": {"rev-vdW-DF2_zero_point_change_to_the_top_eV": 0.05, "rev-vdW-DF2_prefactor_over_the_top_at_300_°C_per_s": "4.2e+12", "log10_rate_constant_per_s": {"rev-vdW-DF2": [4.2, 5.7, 6.7], "r²SCAN+rVV10": [3.8, 5.3, 6.4], "optB88-vdW": [5.0, 6.4, 7.3], "RPBE": [5.2, 6.5, 7.4], "range": [1.4, 1.2, 1.0], "range_without_RPBE": [1.2, 1.1, 0.9]}}}, "in_rev-vdW-DF2": {"apart": {"Si(CH3)2*": "Si to 3 Ru", "CH3*": "C to 3 Ru", "SiCH3*": "Si to 3 Ru"}, "along_the_path": {"before": {"eV_against_the_top_on_the_structures_mesh": -0.17, "parting_Si5–C6_Å": 1.93, "bonded": "Si to 3 Ru"}, "top": {"eV_against_the_top_on_the_structures_mesh": 0.0, "parting_Si5–C6_Å": 2.28, "bonded": "Si to 3 Ru; C to 1 Ru"}, "after": {"eV_against_the_top_on_the_structures_mesh": -0.54, "parting_Si5–C6_Å": 3.33, "bonded": "Si to 3 Ru; C to 3 Ru; H to 1 Ru (×2)"}}, "at_the_top": {"bonds_to_the_slab_Å": {"Si5–Ru(s)": [2.37, 2.37, 2.41], "C6–Ru(s)": [2.29]}, "own_bonds_Å": {"C1–H2": 1.1, "C1–H3": 1.1, "C1–H4": 1.1, "C1–Si5": 1.88, "Si5–C6": 2.28, "C6–H7": 1.1, "C6–H8": 1.1, "C6–H9": 1.11}, "bader_charge_e": 0.39, "bader_charges_e": {"C1": -0.71, "H2": 0.03, "H3": 0.04, "H4": 0.03, "Si5": 1.35, "C6": -0.41, "H7": 0.02, "H8": 0.02, "H9": 0.03}, "work_function_eV": {"clean": 5.3, "with_it": 4.62}, "d_band_centre_of_the_bonded_atoms_when_clean_eV": -1.46, "largest_move_of_a_slab_atom_Å": 0.12, "wavenumbers_cm-1": "155i 68 94 134 153 203 203 249 306 370 551 699 717 727 776 1164 1219 1370 1372 1391 1400 2804 2938 2948 3016 3025 3033", "structure_Å": "C1 0.00 0.00 3.59; H2 -0.12 -0.96 4.11; H3 -0.96 0.54 3.61; H4 0.76 0.60 4.11; Si5 0.45 -0.26 1.78; C6 2.37 -1.35 2.35; H7 1.78 -2.06 2.96; H8 2.68 -0.49 2.96; H9 3.31 -1.88 2.10; Ru(s) 1.96 -1.12 0.11; Ru(s) 0.56 1.34 0.04; Ru(s) -0.88 -1.15 0.04"}}, "run_times": ["a search for a fragment's poses with the learned potential PET-MAD (73 atoms): 460 s on 16 vCPUs (Intel Xeon).", "a search for a step's saddles with the learned potential PET-MAD (73 atoms): 407 s on 16 vCPUs (Intel Xeon).", "rev-vdW-DF2 search for a saddle and its ends in our DFT code, with the learned potential PET-MAD choosing the steps (73 atoms): 1,289 s on 16 vCPUs (Intel Xeon).", "rev-vdW-DF2 relaxation of a slab in our DFT code (64 atoms): 29 s on 16 vCPUs (AMD EPYC).", "rev-vdW-DF2 single point on a slab in our DFT code, with a search for lower electronic states, 3 runs (64 to 73 atoms): 16 to 1,010 s each on 16 vCPUs (AMD EPYC, Intel Xeon).", "r²SCAN+rVV10 single point on a slab in our DFT code, with a search for lower electronic states, 2 runs (64 to 73 atoms): 130 to 265 s each on 16 vCPUs (AMD EPYC, Intel Xeon).", "optB88-vdW single point on a slab in our DFT code, with a search for lower electronic states, 2 runs (64 to 73 atoms): 32 to 44 s each on 16 vCPUs (AMD EPYC).", "RPBE single point on a slab in our DFT code, with a search for lower electronic states, 2 runs (64 to 73 atoms): 24 to 53 s each on 16 vCPUs (AMD EPYC, Intel Xeon).", "searches for saddles and their ends with a learned potential, and not DFT (73 atoms): 21 s on one shared H100.", "rev-vdW-DF2 force constants of an adsorbate by finite differences in our DFT code, 2 runs (73 atoms): 456 to 509 s each on 16 vCPUs (AMD EPYC)."]}